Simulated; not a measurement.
{"formula": "ZnVAsO6", "space_group": "P-31c", "property": "Bader charges", "method": {"name": "r²SCAN, with Bader's analysis of the density", "program": "our DFT code", "known_error": "In our tests on over 100 crystals, our DFT code's and VASP's mean charges of an element differed by 0.01 e in the median, and by about 0.3 e at most, in perchlorates, where our DFT code's match a calculation with all the electrons."}, "notes": ["A Bader charge is not an oxidation state: in a salt it's usually smaller, and in an alloy it also counts how the atoms share the space.", "Our own script averages the atoms' charges, and gives any maximum of the density on a bond between two like atoms of a non-metal or metalloid to those atoms.", "The remaining notes are on the crystal's structure and ground state.", "The gap in r²SCAN is typically 20 to 30% too narrow, by our tests."], "values": {"mean_charges_e": {"Zn": 1.47, "V": 2.37, "As": 2.9, "O": -1.12}, "mean_basin_volumes_Å3": {"Zn": 9.1, "V": 6.1, "As": 5.7, "O": 11.6}}, "structure": {"cell": {"a": 4.841, "c": 8.911}, "sites": [["Zn", "2b", 0, 0, 0], ["V", "2c", "1/3", "2/3", 0.25], ["As", "2d", "2/3", "1/3", 0.25], ["O", "12i", 0.0069, 0.3661, 0.6368]], "relaxed_in": "r²SCAN", "starting_structure": "a calculated one from the Alexandria database"}, "ground_state": {"method": "r²SCAN", "program": "our DFT code", "energy_above_hull_meV_per_atom": 81, "magnetic_order": "none"}, "run_times": {"this_property": ["Our DFT code, r²SCAN single point with Bader charges (18 atoms, 320 k-points): 39 s on 4 vCPUs (Intel Xeon)."]}}